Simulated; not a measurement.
{"formula": "Na2ZrSe3", "space_group": "C2/m", "property": "lattice thermal conductivity", "of": {"temperature_K": 600}, "method": {"name": "the phonons' Boltzmann equation with three-phonon, four-phonon and isotope scattering, and wave-like tunnelling between branches, on forces from r²SCAN", "program": "The DFT code, phono3py 4.13 and FourPhonon 1.3, with our own scripts for the force constants", "known_error": "In our tests near 300 K, some in PBEsol, crystals that were too anharmonic for this method or had imaginary modes came out at 0.3 to 4 times the measured value."}, "notes": ["An element's sites are numbered in the order in which the structure lists them.", "Wavevectors q are in the reciprocal axes of the conventional cell.", "The remaining notes are on the crystal's structure and ground state.", "The gap in r²SCAN is typically 20 to 30% too narrow, by our tests."], "caution": "Some of these results are doubtful; see the notes after them.", "structure": {"cell": {"a": 6.955, "b": 12.061, "c": 7.247, "beta": 108.88}, "sites": [["Na", "2a", 0, 0, 0], ["Na", "2d", 0, 0.5, 0.5], ["Na", "4g", 0, 0.3425, 0], ["Zr", "4h", 0, 0.1686, 0.5], ["Se", "4i", 0.2157, 0, 0.7238], ["Se", "8j", 0.244, 0.1801, 0.2747]], "relaxed_in": "r²SCAN", "starting_structure": "a measured one from the Crystallography Open Database"}, "values": {"conductivity_W_per_m_K": null}, "ground_state": {"method": "r²SCAN", "program": "dft", "energy_above_hull_meV_per_atom": 0, "magnetic_order": "none"}, "notes_on_the_results": {"notes": ["The conductivity isn't settled, since in displacements as large as thermal motion's at 600 K the cubic forces are 30.0% of the harmonic ones, and we trust force constants of the lattice at rest only up to 30%. The fitted force constants give no imaginary phonon.", "Its phonons' widths are on average 10.2% of their frequencies, where we trust this perturbation theory only up to 8%. Without four-phonon scattering, whose calculated rates are unsure once they are so high, the mean width would be 5.3%. The solution itself came to 0.81 W/(m K), as a mean over directions. That and the figures below may be far off, and count as no values. In our tests, crystals that were too anharmonic mostly came out at 0.4 to 0.9 times their measured conductivities, but CuI at 4 times. The force constants were fitted to the forces in 118 randomly displaced supercells, with Born charges found by perturbation theory with r²SCAN.", "By direction, the solution came to 0.98 W/(m K) along a, 0.87 along b and 0.62 along c, and its principal values are 0.58, 0.87 and 0.98. The lowest lies 1° from the normal to a and b.", "The heat capacity is 1.71 MJ/(m³ K). In displacements as large as classical thermal motion's, the cubic forces are 30% of the harmonic ones. The strongest bonds set that figure, which says little of a loosely held atom. Over all the modes, most of which carry little heat, the phonons' widths are on average 10.2% of their frequencies, and would be 5.3% without four-phonon scattering. Four-phonon collisions make 16% of the scattering of those that carry the heat.", "Half of the heat is carried by phonons below 43 cm⁻¹, and nine tenths below 101, in a spectrum that reaches 262. Half is carried by free paths of over 7.4 nm, in modes that hold 0.97% of the heat capacity. Half is carried by phonons that are faster than 2.1 km/s, and half by those that live longer than 3.2 ps. These medians follow whichever modes still carry the heat, so more scattering can raise them.", "By frequency, in steps of 20 cm⁻¹ from zero, the shares of the heat are 12, 34, 29, 10, 5, 3, 1, 1 and 1%, with 4% above 180. By branch, counted from the lowest at each wavevector, the first 6 carry 30, 21, 29, 2, 2 and 2%, and the other 30 together 14%.", "These are the 8 modes with the largest shares of the heat on this mesh of 810 wavevectors, each with its number of equivalent wavevectors, its frequency, speed and lifetime, and their joint share: branch 3 at q = (1/9, 0, 0), ×2, 24 cm⁻¹, 4.2 km/s, 21 ps, 4.5%; branch 1 at q = (0, 1/5, 1/9), ×4, 18 cm⁻¹, 2.4 km/s, 23 ps, 2.7%; branch 3 at q = (0, 0, 1/9), ×2, 20 cm⁻¹, 3.6 km/s, 16 ps, 2.5%; branch 1 at q = (1/9, 0, −1/9), ×2, 15 cm⁻¹, 2.3 km/s, 37 ps, 2.4%; branch 3 at q = (1/9, 1/5, 0), ×4, 35 cm⁻¹, 4.2 km/s, 4.8 ps, 1.8%; branch 3 at q = (1/9, 1/5, −1/9), ×4, 35 cm⁻¹, 4.0 km/s, 5.3 ps, 1.7%; branch 3 at q = (0, 1/5, 0), ×2, 24 cm⁻¹, 4.3 km/s, 7.3 ps, 1.7%; branch 2 at q = (1/9, 0, −1/9), ×2, 15 cm⁻¹, 2.3 km/s, 23 ps, 1.5%. The modes nearest Γ also stand for the longer waves that the mesh misses, so their shares, and those of the lowest frequencies, depend on the mesh. The four-phonon rates are sampled at random, so the lifetime and share of a mode that is scattered mostly that way can be far off.", "It would be 18% higher without four-phonon scattering, the same with one isotope of each element, and the same by relaxation times, which treat every collision as resisting the flow. Tunnelling between modes gives 34% of it, or 0.28 W/(m K), which is left out of the shares of the heat above. Our own correction for the longest sound waves, which phono3py's mesh samples poorly, gives 8% of the conductivity. In grains of 100 nm, whose walls scatter every phonon, it is 0.74 W/(m K), or 91% as much. That includes 0.28 W/(m K) of tunnelling, which was calculated again with the walls' scattering added to the modes' widths. Of the heat in those grains, tunnelling aside, half is carried below 46 cm⁻¹ and nine tenths below 112, and the lowest three branches carry 77%. With tunnelling, the conductivity within such a grain is 0.88 W/(m K) along a, 0.81 along b and 0.56 along c. Tunnelling isn't calculated again for the mean values without four-phonon scattering and with one isotope of each element, but is held at 0.28 W/(m K).", "By the fitted force constants, the lowest optical mode at Γ is 66 cm⁻¹, with 88% of its kinetic energy on Zr and 12% on Se; and the lowest mode of the waves that double the cell, at q = (0, 0, 1/2), is 40 cm⁻¹, moving the atoms mostly along b, with 60% of its kinetic energy on Se (40% on Se2 and 20% on Se1) and 36% on Zr. A mode can be low because its atoms are heavy, so these shares needn't show which atom is held most loosely.", "At 600 K its phonons are strongly damped. Heat then also shifts their frequencies, which is left out, and can change the value by a third or more.", "A separate calculation of its harmonic spectrum, by frozen waves, found no imaginary mode at its own wavevectors."]}, "run_times": {"this_property": ["Drawing of randomly displaced supercells: 2 s on 4 vCPUs (AMD EPYC).", "r²SCAN single point, 116 runs: from 9 s (36 atoms, 9 k-points) to 34 s (60 atoms, 12 k-points) on 16 vCPUs (AMD EPYC), summing to 32 min.", "r²SCAN single point, 6 runs (36 atoms, 2×2×2 k-mesh): 28 to 31 s each on 4 vCPUs (AMD EPYC), summing to 3.0 min.", "r²SCAN DFPT permittivity and Born charges with their ground state (12 atoms, 60 k-points, further k-points of its own for the field's response): 40 s on 16 vCPUs (AMD EPYC).", "phono3py and FourPhonon, phonon Boltzmann transport with three-phonon scattering and randomly sampled four-phonon processes, after a fit of force constants to given forces (12 atoms, 810 three-phonon q-points): 9.1 min on 16 vCPUs (AMD EPYC).", "Together these used 11 vCPU-hours."]}}